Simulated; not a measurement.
{"material": "amorphous Al₀.₈Sc₀.₂O₁.₀₉N₀.₂₇ on GaN", "family": "amorphous insulators on GaN and silicon carbide", "design": {"channel": "GaN", "host": "Al", "guest": "Sc", "share": 0.2, "nitrogen": 0.2}, "what": "one periodic stack of amorphous Al₀.₈Sc₀.₂O₁.₀₉N₀.₂₇ and GaN(0001), with two interfaces", "formula": "Al44Ga120Sc11H18N137O66", "method": "Quenched from the melt with the learned potential PET-MAD, and partly relaxed in r²SCAN with the channel's inner planes held. The barriers use this stack's line-up, HSE06 edges for the channel, and dielectric-dependent PBE0 edges for the vibrating glass. The channel is two mirrored halves, whose backs are capped with hydrogen and face each other across a gap.", "check_against_measurements": {"summary": "Barriers for holes were compared with 18 photoemission values from three groups, mostly of simple oxides on GaN. A change of insulator within one group's values was 0.63 eV off, against 1.03 eV for predicting no change, but among the metal oxides alone it was hardly better than predicting no change. Barriers for electrons failed the same check (1.6 eV off, no better than no change), and oxynitrides, the interface's own dipole and the other properties are unchecked.", "properties": {"barrier for holes": {"bar": "missed, with an error in a change of 0.63 eV, where 0.5 was allowed and predicting no change gives 1.03", "least_change_taken_as_resolved": "0.65 eV"}}, "failed": {"barrier for electrons": "an error in a change of 1.63 eV, against a bar of 0.50 and 1.60 for predicting no change"}}, "known_limit": "Against 12 measured cases on GaN and SiC, ten of this method's conduction edges were within about 0.8 eV, as often high as low. MgO's was about 3 eV too low, and that of an oxide of Al and Ti 1.5 eV too high. So a change in the barrier for electrons between insulators was no better than predicting none.", "caveats": ["By our own rule, a cell is partly crystallised if its cations' strongest Bragg peak is over half a perfect crystal's. Glassy ones have 0.15 to 0.4 of it, and some lie between.", "The hybrid's gaps of these glasses can miss those of real films by about 2 eV either way. Silica's is 9.9 eV against a measured 8.9 (Afanas'ev and Stesmans, 2000), and MgO's barriers on GaN are 2.3 eV for holes and 0.1 for electrons, against a measured 1.2 and 2.8 (Supardan and colleagues, 2019)."], "against_photoemission": "This very pair wasn't compared. In the check's Al₂O₃ on GaN, the insulator's conduction edge over the channel's valence edge is 0.13 eV above the median of 3 series of measurements (whose values span 0.8 eV), and the barrier for holes is within 0.1 eV of the median of 2 series of measurements (whose values span 0.8 eV). Nitrogen moves the valence edge, and this design may miss by another amount.", "quench_ps": 13.8, "partly_crystallised": false, "strongest_bragg_peak_of_the_cations": 0.403, "barriers_ev": {"electrons": 1.902, "holes": 0.601}, "r2scan_gap_at_one_k_point_ev": 1.517, "largest_force_left_ev_angstrom": 0.106, "structure_from_learned_potential": {"lattice_angstrom": [[9.567, 5.524, 0.0], [-9.567, 5.524, 0.0], [0.0, 0.0, 45.813]], "sites_fractional": [["Ga", 0.0011, 0.5064, 0.6126], ["Ga", 0.1779, 0.8406, 0.6127], ["Ga", 0.0075, 0.0087, 0.6105], ["Ga", 0.175, 0.338, 0.6122], ["Ga", 0.3327, 0.6712, 0.6124], ["Ga", 0.3406, 0.1699, 0.6155], ["Ga", 0.5035, 0.507, 0.6118], ["Ga", 0.6741, 0.8436, 0.6111], ["Ga", 0.5105, 0.0079, 0.6161], ["Ga", 0.6734, 0.3421, 0.6115], ["Ga", 0.841, 0.6751, 0.6097], ["Ga", 0.8404, 0.1719, 0.6105], ["N", 0.1683, 0.672, 0.5979], ["N", 0.3441, 0.0045, 0.5993], ["N", 0.1754, 0.1731, 0.5982], ["N", 0.337, 0.5068, 0.5981], ["N", 0.5034, 0.8384, 0.5998], ["N", 0.5043, 0.3395, 0.5992], ["N", 0.6723, 0.6749, 0.5982], ["N", 0.8395, 0.0055, 0.5969], ["N", 0.6718, 0.172, 0.5988], ["N", 0.8369, 0.5068, 0.5969], ["N", 0.0111, 0.8417, 0.5985], ["N", 0.0079, 0.3409, 0.5987], ["Ga", 0.1666, 0.6675, 0.5557], ["Ga", 0.3352, 0.0009, 0.5567], ["Ga", 0.1687, 0.1681, 0.5559], ["Ga", 0.3334, 0.5007, 0.5557], ["Ga", 0.5, 0.8346, 0.5565], ["Ga", 0.4998, 0.3335, 0.5563], ["Ga", 0.6669, 0.6675, 0.5554], ["Ga", 0.834, 0.0006, 0.5548], ["Ga", 0.6664, 0.1665, 0.556], ["Ga", 0.8339, 0.5003, 0.555], ["Ga", 0.0025, 0.8347, 0.5555], ["Ga", 0.0015, 0.3347, 0.5558], ["N", 0.0, 0.5, 0.5418], ["N", 0.1667, 0.8333, 0.5418], ["N", 0.0, 0.0, 0.5418], ["N", 0.1667, 0.3333, 0.5418], ["N", 0.3333, 0.6667, 0.5418], ["N", 0.3333, 0.1667, 0.5418], ["N", 0.5, 0.5, 0.5418], ["N", 0.6667, 0.8333, 0.5418], ["N", 0.5, 0.0, 0.5418], ["N", 0.6667, 0.3333, 0.5418], ["N", 0.8333, 0.6667, 0.5418], ["N", 0.8333, 0.1667, 0.5418], ["Ga", 0.0, 0.5, 0.4991], ["Ga", 0.1667, 0.8333, 0.4991], ["Ga", 0.0, 0.0, 0.4991], ["Ga", 0.1667, 0.3333, 0.4991], ["Ga", 0.3333, 0.6667, 0.4991], ["Ga", 0.3333, 0.1667, 0.4991], ["Ga", 0.5, 0.5, 0.4991], ["Ga", 0.6667, 0.8333, 0.4991], ["Ga", 0.5, 0.0, 0.4991], ["Ga", 0.6667, 0.3333, 0.4991], ["Ga", 0.8333, 0.6667, 0.4991], ["Ga", 0.8333, 0.1667, 0.4991], ["N", 0.1667, 0.6667, 0.4851], ["N", 0.3333, 1.0, 0.4851], ["N", 0.1667, 0.1667, 0.4851], ["N", 0.3333, 0.5, 0.4851], ["N", 0.5, 0.8333, 0.4851], ["N", 0.5, 0.3333, 0.4851], ["N", 0.6667, 0.6667, 0.4851], ["N", 0.8333, 1.0, 0.4851], ["N", 0.6667, 0.1667, 0.4851], ["N", 0.8333, 0.5, 0.4851], ["N", 0.0, 0.8333, 0.4851], ["N", 1.0, 0.3333, 0.4851], ["Ga", 0.1667, 0.6667, 0.4424], ["Ga", 0.3333, 1.0, 0.4424], ["Ga", 0.1667, 0.1667, 0.4424], ["Ga", 0.3333, 0.5, 0.4424], ["Ga", 0.5, 0.8333, 0.4424], ["Ga", 0.5, 0.3333, 0.4424], ["Ga", 0.6667, 0.6667, 0.4424], ["Ga", 0.8333, 1.0, 0.4424], ["Ga", 0.6667, 0.1667, 0.4424], ["Ga", 0.8333, 0.5, 0.4424], ["Ga", 0.0, 0.8333, 0.4424], ["Ga", 1.0, 0.3333, 0.4424], ["N", 0.0, 0.5, 0.4284], ["N", 0.1667, 0.8333, 0.4284], ["N", 0.0, 0.0, 0.4284], ["N", 0.1667, 0.3333, 0.4284], ["N", 0.3333, 0.6667, 0.4284], ["N", 0.3333, 0.1667, 0.4284], ["N", 0.5, 0.5, 0.4284], ["N", 0.6667, 0.8333, 0.4284], ["N", 0.5, 0.0, 0.4284], ["N", 0.6667, 0.3333, 0.4284], ["N", 0.8333, 0.6667, 0.4284], ["N", 0.8333, 0.1667, 0.4284], ["Ga", 0.0, 0.5, 0.3857], ["Ga", 0.1667, 0.8333, 0.3857], ["Ga", 0.0, 0.0, 0.3857], ["Ga", 0.1667, 0.3333, 0.3857], ["Ga", 0.3333, 0.6667, 0.3857], ["Ga", 0.3333, 0.1667, 0.3857], ["Ga", 0.5, 0.5, 0.3857], ["Ga", 0.6667, 0.8333, 0.3857], ["Ga", 0.5, 0.0, 0.3857], ["Ga", 0.6667, 0.3333, 0.3857], ["Ga", 0.8333, 0.6667, 0.3857], ["Ga", 0.8333, 0.1667, 0.3857], ["N", 0.1667, 0.6667, 0.3717], ["N", 0.3333, 1.0, 0.3717], ["N", 0.1667, 0.1667, 0.3717], ["N", 0.3333, 0.5, 0.3717], ["N", 0.5, 0.8333, 0.3717], ["N", 0.5, 0.3333, 0.3717], ["N", 0.6667, 0.6667, 0.3717], ["N", 0.8333, 1.0, 0.3717], ["N", 0.6667, 0.1667, 0.3717], ["N", 0.8333, 0.5, 0.3717], ["N", 0.0, 0.8333, 0.3717], ["N", 1.0, 0.3333, 0.3717], ["H", 0.3333, 1.0, 0.3494], ["H", 0.1667, 0.1667, 0.3494], ["H", 0.3333, 0.5, 0.3494], ["H", 0.5, 0.8333, 0.3494], ["H", 0.6667, 0.6667, 0.3494], ["H", 0.6667, 0.1667, 0.3494], ["H", 0.8333, 0.5, 0.3494], ["H", 0.0, 0.8333, 0.3494], ["H", 1.0, 0.3333, 0.3494], ["Ga", 0.9982, 0.4993, 0.002], ["Ga", 0.171, 0.832, 0.9975], ["Ga", 0.0034, 0.9994, 0.0003], ["Ga", 0.1632, 0.3324, 0.9972], ["Ga", 0.3372, 0.6678, 0.0006], ["Ga", 0.3356, 0.1673, 0.9979], ["Ga", 0.4974, 0.4949, 0.9985], ["Ga", 0.6715, 0.8317, 0.0031], ["Ga", 0.501, 0.0029, 0.0043], ["Ga", 0.6689, 0.3391, 0.9982], ["Ga", 0.8385, 0.6693, 0.9983], ["Ga", 0.8338, 0.1653, 0.0032], ["N", 0.1688, 0.6666, 0.0134], ["N", 0.3307, 0.0001, 0.0139], ["N", 0.1696, 0.1688, 0.0121], ["N", 0.3306, 0.4983, 0.0128], ["N", 0.503, 0.8337, 0.0153], ["N", 0.4998, 0.3293, 0.014], ["N", 0.6685, 0.662, 0.0131], ["N", 0.8385, 0.9994, 0.0154], ["N", 0.6684, 0.1719, 0.0147], ["N", 0.8336, 0.5032, 0.0142], ["N", 0.0043, 0.8332, 0.0132], ["N", 0.0006, 0.3337, 0.0148], ["Ga", 0.1673, 0.6675, 0.0565], ["Ga", 0.3316, 0.0002, 0.0567], ["Ga", 0.1678, 0.1677, 0.0558], ["Ga", 0.3328, 0.4991, 0.0559], ["Ga", 0.5, 0.8329, 0.0576], ["Ga", 0.4999, 0.3323, 0.0561], ["Ga", 0.667, 0.6645, 0.0563], ["Ga", 0.8346, 0.0, 0.0576], ["Ga", 0.6673, 0.1687, 0.0572], ["Ga", 0.8326, 0.5003, 0.0566], ["Ga", 0.0006, 0.8327, 0.0562], ["Ga", 0.0013, 0.3339, 0.057], ["N", 0.0, 0.5, 0.0707], ["N", 0.1667, 0.8333, 0.0707], ["N", 0.0, 0.0, 0.0707], ["N", 0.1667, 0.3333, 0.0707], ["N", 0.3333, 0.6667, 0.0707], ["N", 0.3333, 0.1667, 0.0707], ["N", 0.5, 0.5, 0.0707], ["N", 0.6667, 0.8333, 0.0707], ["N", 0.5, 0.0, 0.0707], ["N", 0.6667, 0.3333, 0.0707], ["N", 0.8333, 0.6667, 0.0707], ["N", 0.8333, 0.1667, 0.0707], ["Ga", 0.0, 0.5, 0.1134], ["Ga", 0.1667, 0.8333, 0.1134], ["Ga", 0.0, 0.0, 0.1134], ["Ga", 0.1667, 0.3333, 0.1134], ["Ga", 0.3333, 0.6667, 0.1134], ["Ga", 0.3333, 0.1667, 0.1134], ["Ga", 0.5, 0.5, 0.1134], ["Ga", 0.6667, 0.8333, 0.1134], ["Ga", 0.5, 0.0, 0.1134], ["Ga", 0.6667, 0.3333, 0.1134], ["Ga", 0.8333, 0.6667, 0.1134], ["Ga", 0.8333, 0.1667, 0.1134], ["N", 0.1667, 0.6667, 0.1274], ["N", 0.3333, 1.0, 0.1274], ["N", 0.1667, 0.1667, 0.1274], ["N", 0.3333, 0.5, 0.1274], ["N", 0.5, 0.8333, 0.1274], ["N", 0.5, 0.3333, 0.1274], ["N", 0.6667, 0.6667, 0.1274], ["N", 0.8333, 1.0, 0.1274], ["N", 0.6667, 0.1667, 0.1274], ["N", 0.8333, 0.5, 0.1274], ["N", 0.0, 0.8333, 0.1274], ["N", 1.0, 0.3333, 0.1274], ["Ga", 0.1667, 0.6667, 0.1701], ["Ga", 0.3333, 1.0, 0.1701], ["Ga", 0.1667, 0.1667, 0.1701], ["Ga", 0.3333, 0.5, 0.1701], ["Ga", 0.5, 0.8333, 0.1701], ["Ga", 0.5, 0.3333, 0.1701], ["Ga", 0.6667, 0.6667, 0.1701], ["Ga", 0.8333, 1.0, 0.1701], ["Ga", 0.6667, 0.1667, 0.1701], ["Ga", 0.8333, 0.5, 0.1701], ["Ga", 0.0, 0.8333, 0.1701], ["Ga", 1.0, 0.3333, 0.1701], ["N", 0.0, 0.5, 0.184], ["N", 0.1667, 0.8333, 0.184], ["N", 0.0, 0.0, 0.184], ["N", 0.1667, 0.3333, 0.184], ["N", 0.3333, 0.6667, 0.184], ["N", 0.3333, 0.1667, 0.184], ["N", 0.5, 0.5, 0.184], ["N", 0.6667, 0.8333, 0.184], ["N", 0.5, 0.0, 0.184], ["N", 0.6667, 0.3333, 0.184], ["N", 0.8333, 0.6667, 0.184], ["N", 0.8333, 0.1667, 0.184], ["Ga", 0.0, 0.5, 0.2268], ["Ga", 0.1667, 0.8333, 0.2268], ["Ga", 0.0, 0.0, 0.2268], ["Ga", 0.1667, 0.3333, 0.2268], ["Ga", 0.3333, 0.6667, 0.2268], ["Ga", 0.3333, 0.1667, 0.2268], ["Ga", 0.5, 0.5, 0.2268], ["Ga", 0.6667, 0.8333, 0.2268], ["Ga", 0.5, 0.0, 0.2268], ["Ga", 0.6667, 0.3333, 0.2268], ["Ga", 0.8333, 0.6667, 0.2268], ["Ga", 0.8333, 0.1667, 0.2268], ["N", 0.1667, 0.6667, 0.2407], ["N", 0.3333, 1.0, 0.2407], ["N", 0.1667, 0.1667, 0.2407], ["N", 0.3333, 0.5, 0.2407], ["N", 0.5, 0.8333, 0.2407], ["N", 0.5, 0.3333, 0.2407], ["N", 0.6667, 0.6667, 0.2407], ["N", 0.8333, 1.0, 0.2407], ["N", 0.6667, 0.1667, 0.2407], ["N", 0.8333, 0.5, 0.2407], ["N", 0.0, 0.8333, 0.2407], ["N", 1.0, 0.3333, 0.2407], ["H", 0.3333, 1.0, 0.263], ["H", 0.1667, 0.1667, 0.263], ["H", 0.3333, 0.5, 0.263], ["H", 0.5, 0.8333, 0.263], ["H", 0.6667, 0.6667, 0.263], ["H", 0.6667, 0.1667, 0.263], ["H", 0.8333, 0.5, 0.263], ["H", 0.0, 0.8333, 0.263], ["H", 1.0, 0.3333, 0.263], ["O", 0.6948, 0.5274, 0.6912], ["Al", 0.5168, 0.9026, 0.8921], ["O", 0.1571, 0.5335, 0.9208], ["O", 0.1552, 0.6607, 0.7454], ["Sc", 0.0033, 0.3484, 0.6729], ["Sc", 0.6818, 0.1829, 0.9384], ["O", 0.7995, 0.0835, 0.8539], ["N", 0.0314, 0.3738, 0.8681], ["Al", 0.8952, 0.5408, 0.8004], ["O", 0.4764, 0.3348, 0.8493], ["O", 0.5623, 0.2329, 0.7002], ["Al", 0.5798, 0.8996, 0.6782], ["O", 0.4888, 0.9965, 0.8635], ["O", 0.4962, 0.9941, 0.9634], ["O", 0.8912, 0.8249, 0.7574], ["Al", 0.1792, 0.8726, 0.8107], ["Sc", 0.0199, 0.0208, 0.7848], ["Al", 0.378, 0.1928, 0.79], ["N", 0.9909, 0.5145, 0.6534], ["O", 0.8233, 0.2881, 0.6967], ["N", 0.328, 0.1462, 0.6554], ["O", 0.0403, 0.0795, 0.8535], ["O", 0.6987, 0.8778, 0.6524], ["N", 0.6456, 0.0482, 0.807], ["Sc", 0.3695, 0.5231, 0.7929], ["Al", 0.8071, 0.0358, 0.8168], ["O", 0.9929, 0.6737, 0.6968], ["Sc", 0.0188, 0.8568, 0.6761], ["N", 0.3264, 0.4898, 0.8587], ["Al", 0.2893, 0.8399, 0.7498], ["Sc", 0.8349, 0.0077, 0.9388], ["Al", 0.2091, 0.1943, 0.6744], ["O", 0.7304, 0.0203, 0.7009], ["O", 0.6689, 0.8415, 0.963], ["Sc", 0.9863, 0.6969, 0.7468], ["O", 0.5475, 0.7838, 0.8752], ["O", 0.1093, 0.3011, 0.9582], ["Al", 0.2748, 0.8315, 0.8695], ["O", 0.8817, 0.5271, 0.9043], ["O", 0.354, 0.3418, 0.7003], ["O", 0.7945, 0.5311, 0.8292], ["O", 0.3963, 0.1436, 0.7532], ["O", 0.2505, 0.3495, 0.907], ["O", 0.6524, 0.7811, 0.7505], ["O", 0.1928, 0.8377, 0.6569], ["O", 0.809, 0.5365, 0.7663], ["O", 0.9629, 0.1618, 0.7988], ["N", 0.3392, 0.8433, 0.9089], ["O", 0.9773, 0.4868, 0.9615], ["Al", 0.8431, 0.5358, 0.6703], ["Al", 0.6882, 0.2149, 0.787], ["N", 0.1669, 0.4705, 0.8011], ["O", 0.8484, 0.8626, 0.6959], ["Al", 0.8672, 0.0291, 0.6718], ["O", 0.037, 0.7129, 0.7956], ["O", 0.3576, 0.3393, 0.7831], ["Al", 0.3518, 0.3624, 0.7432], ["N", 0.0131, 0.3297, 0.7439], ["Al", 0.8434, 0.5117, 0.9412], ["Al", 0.8686, 0.3863, 0.8832], ["Al", 0.5396, 0.38, 0.7023], ["O", 0.1646, 0.5267, 0.6968], ["O", 0.7073, 0.3584, 0.6515], ["Al", 0.6547, 0.109, 0.8465], ["Sc", 0.4854, 0.1982, 0.8802], ["Al", 0.7339, 0.75, 0.7815], ["Al", 0.8149, 0.1803, 0.7269], ["O", 0.5004, 0.1255, 0.9183], ["O", 0.3417, 0.156, 0.9551], ["O", 0.8804, 0.6805, 0.9564], ["O", 0.6042, 0.5837, 0.7908], ["Al", 0.356, 0.9936, 0.939], ["Al", 0.9708, 0.1725, 0.8705], ["Al", 0.4278, 0.6787, 0.8502], ["Al", 0.2316, 0.7066, 0.9357], ["O", 0.639, 0.9694, 0.9207], ["O", 0.9949, 0.9788, 0.9589], ["Al", 0.2406, 0.0424, 0.7306], ["O", 0.1498, 0.8895, 0.7505], ["O", 0.2041, 0.0478, 0.7997], ["Al", 0.8081, 0.8875, 0.7314], ["Al", 0.5056, 0.3416, 0.9419], ["N", 0.6756, 0.3584, 0.9563], ["Al", 0.1296, 0.0043, 0.8705], ["O", 0.8211, 0.8926, 0.8053], ["O", 0.2995, 0.6634, 0.6524], ["O", 0.1851, 0.1766, 0.7447], ["N", 0.3596, 0.9623, 0.7138], ["N", 0.3404, 0.5281, 0.7455], ["Sc", 0.1619, 0.1628, 0.9252], ["Al", 0.0271, 0.8448, 0.9417], ["Al", 0.6709, 0.2095, 0.6727], ["O", 0.8656, 0.2935, 0.917], ["Al", 0.483, 0.8789, 0.7939], ["O", 0.9728, 0.1243, 0.9083], ["Sc", 0.3493, 0.5397, 0.6771], ["O", 0.0779, 0.9401, 0.9088], ["Al", 0.3533, 0.0061, 0.6732], ["O", 0.4488, 0.8295, 0.7552], ["N", 0.1815, 0.8965, 0.8502], ["N", 0.5282, 0.0221, 0.6591], ["O", 0.8484, 0.6862, 0.6505], ["O", 0.0275, 0.1788, 0.6928], ["O", 0.9984, 0.0081, 0.6509], ["Al", 0.5098, 0.1167, 0.7303], ["Al", 0.0099, 0.3324, 0.7855], ["Al", 0.6421, 0.3773, 0.8352], ["O", 0.6713, 0.162, 0.7488], ["O", 0.1533, 0.0317, 0.6978], ["O", 0.3292, 0.8919, 0.7914], ["O", 0.8158, 0.1447, 0.9634], ["N", 0.1832, 0.8356, 0.9553], ["N", 0.515, 0.7253, 0.6958], ["Al", 0.0506, 0.1954, 0.7306], ["O", 0.2584, 0.6777, 0.8535], ["Al", 0.1448, 0.6556, 0.6721], ["O", 0.5362, 0.4158, 0.7398], ["Al", 0.4827, 0.7099, 0.7352], ["Sc", 0.6722, 0.6878, 0.6741], ["Al", 0.1646, 0.511, 0.7365], ["Al", 0.3743, 0.3611, 0.8776], ["Al", 0.0202, 0.3772, 0.9401], ["O", 0.278, 0.159, 0.8853], ["O", 0.3638, 0.7096, 0.9599], ["O", 0.8532, 0.1673, 0.6508], ["Al", 0.5285, 0.8577, 0.9506], ["Al", 0.6246, 0.4511, 0.7738], ["O", 0.1905, 0.3388, 0.6536], ["N", 0.6963, 0.2789, 0.8617], ["O", 0.504, 0.3672, 0.9044], ["O", 0.8646, 0.3565, 0.7949], ["Al", 0.164, 0.4883, 0.8395], ["O", 0.4683, 0.7303, 0.8127], ["O", 0.4679, 0.4544, 0.9607], ["N", 0.5757, 0.2886, 0.7972], ["O", 0.8901, 0.0599, 0.744], ["Al", 0.2011, 0.4596, 0.891], ["O", 0.5046, 0.5471, 0.6512]]}, "structure_after_r2scan": {"lattice_angstrom": [[9.567, 5.524, 0.0], [-9.567, 5.524, 0.0], [0.0, 0.0, 45.813]], "sites_fractional": [["Ga", 0.9979, 0.503, 0.6127], ["Ga", 0.1753, 0.8374, 0.613], ["Ga", 0.0046, 0.0049, 0.6108], ["Ga", 0.1723, 0.3348, 0.6126], ["Ga", 0.3292, 0.6673, 0.6125], ["Ga", 0.3371, 0.1659, 0.6158], ["Ga", 0.5007, 0.5043, 0.6121], ["Ga", 0.6713, 0.8407, 0.6113], ["Ga", 0.5078, 0.005, 0.6163], ["Ga", 0.6708, 0.3391, 0.6115], ["Ga", 0.8379, 0.6721, 0.6099], ["Ga", 0.8389, 0.1685, 0.6106], ["N", 0.1656, 0.6693, 0.598], ["N", 0.3414, 0.0014, 0.5994], ["N", 0.1724, 0.17, 0.5983], ["N", 0.3343, 0.5037, 0.5982], ["N", 0.5006, 0.8355, 0.6], ["N", 0.5016, 0.3368, 0.5994], ["N", 0.6697, 0.6724, 0.5983], ["N", 0.8369, 0.002, 0.5968], ["N", 0.6702, 0.1695, 0.599], ["N", 0.8341, 0.5043, 0.597], ["N", 0.0087, 0.8385, 0.5986], ["N", 0.0057, 0.3381, 0.5987], ["Ga", 0.1663, 0.6672, 0.5558], ["Ga", 0.335, 0.0005, 0.5568], ["Ga", 0.1684, 0.1678, 0.5561], ["Ga", 0.333, 0.5004, 0.5558], ["Ga", 0.4995, 0.8342, 0.5566], ["Ga", 0.4995, 0.3332, 0.5565], ["Ga", 0.6666, 0.6673, 0.5556], ["Ga", 0.8339, 0.0002, 0.5549], ["Ga", 0.6661, 0.1663, 0.5562], ["Ga", 0.8335, 0.5, 0.5552], ["Ga", 0.0022, 0.8344, 0.5557], ["Ga", 0.0015, 0.3345, 0.556], ["N", 0.0, 0.5, 0.5418], ["N", 0.1667, 0.8333, 0.5418], ["N", 0.0, 0.0, 0.5418], ["N", 0.1667, 0.3333, 0.5418], ["N", 0.3333, 0.6667, 0.5418], ["N", 0.3333, 0.1667, 0.5418], ["N", 0.5, 0.5, 0.5418], ["N", 0.6667, 0.8333, 0.5418], ["N", 0.5, 0.0, 0.5418], ["N", 0.6667, 0.3333, 0.5418], ["N", 0.8333, 0.6667, 0.5418], ["N", 0.8333, 0.1667, 0.5418], ["Ga", 0.0, 0.5, 0.4991], ["Ga", 0.1667, 0.8333, 0.4991], ["Ga", 0.0, 0.0, 0.4991], ["Ga", 0.1667, 0.3333, 0.4991], ["Ga", 0.3333, 0.6667, 0.4991], ["Ga", 0.3333, 0.1667, 0.4991], ["Ga", 0.5, 0.5, 0.4991], ["Ga", 0.6667, 0.8333, 0.4991], ["Ga", 0.5, 0.0, 0.4991], ["Ga", 0.6667, 0.3333, 0.4991], ["Ga", 0.8333, 0.6667, 0.4991], ["Ga", 0.8333, 0.1667, 0.4991], ["N", 0.1667, 0.6667, 0.4851], ["N", 0.3333, 1.0, 0.4851], ["N", 0.1667, 0.1667, 0.4851], ["N", 0.3333, 0.5, 0.4851], ["N", 0.5, 0.8333, 0.4851], ["N", 0.5, 0.3333, 0.4851], ["N", 0.6667, 0.6667, 0.4851], ["N", 0.8333, 1.0, 0.4851], ["N", 0.6667, 0.1667, 0.4851], ["N", 0.8333, 0.5, 0.4851], ["N", 0.0, 0.8333, 0.4851], ["N", 1.0, 0.3333, 0.4851], ["Ga", 0.1667, 0.6667, 0.4424], ["Ga", 0.3333, 1.0, 0.4424], ["Ga", 0.1667, 0.1667, 0.4424], ["Ga", 0.3333, 0.5, 0.4424], ["Ga", 0.5, 0.8333, 0.4424], ["Ga", 0.5, 0.3333, 0.4424], ["Ga", 0.6667, 0.6667, 0.4424], ["Ga", 0.8333, 1.0, 0.4424], ["Ga", 0.6667, 0.1667, 0.4424], ["Ga", 0.8333, 0.5, 0.4424], ["Ga", 0.0, 0.8333, 0.4424], ["Ga", 1.0, 0.3333, 0.4424], ["N", 0.0, 0.5, 0.4284], ["N", 0.1667, 0.8333, 0.4284], ["N", 0.0, 0.0, 0.4284], ["N", 0.1667, 0.3333, 0.4284], ["N", 0.3333, 0.6667, 0.4284], ["N", 0.3333, 0.1667, 0.4284], ["N", 0.5, 0.5, 0.4284], ["N", 0.6667, 0.8333, 0.4284], ["N", 0.5, 0.0, 0.4284], ["N", 0.6667, 0.3333, 0.4284], ["N", 0.8333, 0.6667, 0.4284], ["N", 0.8333, 0.1667, 0.4284], ["Ga", 0.0, 0.5, 0.3857], ["Ga", 0.1667, 0.8333, 0.3857], ["Ga", 0.0, 0.0, 0.3857], ["Ga", 0.1667, 0.3333, 0.3857], ["Ga", 0.3333, 0.6667, 0.3857], ["Ga", 0.3333, 0.1667, 0.3857], ["Ga", 0.5, 0.5, 0.3857], ["Ga", 0.6667, 0.8333, 0.3857], ["Ga", 0.5, 0.0, 0.3857], ["Ga", 0.6667, 0.3333, 0.3857], ["Ga", 0.8333, 0.6667, 0.3857], ["Ga", 0.8333, 0.1667, 0.3857], ["N", 0.1667, 0.6667, 0.3717], ["N", 0.3333, 1.0, 0.3717], ["N", 0.1667, 0.1667, 0.3717], ["N", 0.3333, 0.5, 0.3717], ["N", 0.5, 0.8333, 0.3717], ["N", 0.5, 0.3333, 0.3717], ["N", 0.6667, 0.6667, 0.3717], ["N", 0.8333, 1.0, 0.3717], ["N", 0.6667, 0.1667, 0.3717], ["N", 0.8333, 0.5, 0.3717], ["N", 0.0, 0.8333, 0.3717], ["N", 1.0, 0.3333, 0.3717], ["H", 0.3333, 1.0, 0.3494], ["H", 0.1667, 0.1667, 0.3494], ["H", 0.3333, 0.5, 0.3494], ["H", 0.5, 0.8333, 0.3494], ["H", 0.6667, 0.6667, 0.3494], ["H", 0.6667, 0.1667, 0.3494], ["H", 0.8333, 0.5, 0.3494], ["H", 0.0, 0.8333, 0.3494], ["H", 1.0, 0.3333, 0.3494], ["Ga", 0.9933, 0.4953, 0.0019], ["Ga", 0.166, 0.8286, 0.9977], ["Ga", 0.9985, 0.9963, 0.0004], ["Ga", 0.1586, 0.3288, 0.9972], ["Ga", 0.3324, 0.6645, 0.0007], ["Ga", 0.3308, 0.1639, 0.9981], ["Ga", 0.4925, 0.4909, 0.9983], ["Ga", 0.6665, 0.828, 0.0029], ["Ga", 0.4966, 0.9997, 0.0043], ["Ga", 0.6639, 0.336, 0.9982], ["Ga", 0.834, 0.6655, 0.9985], ["Ga", 0.8293, 0.1619, 0.0027], ["N", 0.1643, 0.663, 0.0135], ["N", 0.3269, 0.997, 0.0141], ["N", 0.1653, 0.1656, 0.0123], ["N", 0.3267, 0.4954, 0.0129], ["N", 0.4988, 0.8309, 0.0153], ["N", 0.4953, 0.3262, 0.0141], ["N", 0.6642, 0.6585, 0.013], ["N", 0.8339, 0.9962, 0.0152], ["N", 0.6644, 0.1687, 0.0146], ["N", 0.8295, 0.5001, 0.0143], ["N", 0.9999, 0.8302, 0.0134], ["N", 0.9963, 0.3303, 0.0147], ["Ga", 0.1666, 0.6669, 0.0564], ["Ga", 0.3312, 0.0001, 0.0566], ["Ga", 0.1673, 0.1673, 0.0557], ["Ga", 0.3322, 0.4988, 0.0558], ["Ga", 0.4997, 0.8326, 0.0575], ["Ga", 0.4995, 0.3319, 0.0561], ["Ga", 0.6665, 0.6642, 0.0562], ["Ga", 0.8341, 0.9997, 0.0574], ["Ga", 0.6668, 0.1685, 0.057], ["Ga", 0.8321, 0.5, 0.0566], ["Ga", 1.0, 0.8325, 0.0561], ["Ga", 0.0007, 0.3335, 0.0569], ["N", 0.0, 0.5, 0.0707], ["N", 0.1667, 0.8333, 0.0707], ["N", 0.0, 0.0, 0.0707], ["N", 0.1667, 0.3333, 0.0707], ["N", 0.3333, 0.6667, 0.0707], ["N", 0.3333, 0.1667, 0.0707], ["N", 0.5, 0.5, 0.0707], ["N", 0.6667, 0.8333, 0.0707], ["N", 0.5, 0.0, 0.0707], ["N", 0.6667, 0.3333, 0.0707], ["N", 0.8333, 0.6667, 0.0707], ["N", 0.8333, 0.1667, 0.0707], ["Ga", 0.0, 0.5, 0.1134], ["Ga", 0.1667, 0.8333, 0.1134], ["Ga", 0.0, 0.0, 0.1134], ["Ga", 0.1667, 0.3333, 0.1134], ["Ga", 0.3333, 0.6667, 0.1134], ["Ga", 0.3333, 0.1667, 0.1134], ["Ga", 0.5, 0.5, 0.1134], ["Ga", 0.6667, 0.8333, 0.1134], ["Ga", 0.5, 0.0, 0.1134], ["Ga", 0.6667, 0.3333, 0.1134], ["Ga", 0.8333, 0.6667, 0.1134], ["Ga", 0.8333, 0.1667, 0.1134], ["N", 0.1667, 0.6667, 0.1274], ["N", 0.3333, 1.0, 0.1274], ["N", 0.1667, 0.1667, 0.1274], ["N", 0.3333, 0.5, 0.1274], ["N", 0.5, 0.8333, 0.1274], ["N", 0.5, 0.3333, 0.1274], ["N", 0.6667, 0.6667, 0.1274], ["N", 0.8333, 1.0, 0.1274], ["N", 0.6667, 0.1667, 0.1274], ["N", 0.8333, 0.5, 0.1274], ["N", 0.0, 0.8333, 0.1274], ["N", 1.0, 0.3333, 0.1274], ["Ga", 0.1667, 0.6667, 0.1701], ["Ga", 0.3333, 1.0, 0.1701], ["Ga", 0.1667, 0.1667, 0.1701], ["Ga", 0.3333, 0.5, 0.1701], ["Ga", 0.5, 0.8333, 0.1701], ["Ga", 0.5, 0.3333, 0.1701], ["Ga", 0.6667, 0.6667, 0.1701], ["Ga", 0.8333, 1.0, 0.1701], ["Ga", 0.6667, 0.1667, 0.1701], ["Ga", 0.8333, 0.5, 0.1701], ["Ga", 0.0, 0.8333, 0.1701], ["Ga", 1.0, 0.3333, 0.1701], ["N", 0.0, 0.5, 0.184], ["N", 0.1667, 0.8333, 0.184], ["N", 0.0, 0.0, 0.184], ["N", 0.1667, 0.3333, 0.184], ["N", 0.3333, 0.6667, 0.184], ["N", 0.3333, 0.1667, 0.184], ["N", 0.5, 0.5, 0.184], ["N", 0.6667, 0.8333, 0.184], ["N", 0.5, 0.0, 0.184], ["N", 0.6667, 0.3333, 0.184], ["N", 0.8333, 0.6667, 0.184], ["N", 0.8333, 0.1667, 0.184], ["Ga", 0.0, 0.5, 0.2268], ["Ga", 0.1667, 0.8333, 0.2268], ["Ga", 0.0, 0.0, 0.2268], ["Ga", 0.1667, 0.3333, 0.2268], ["Ga", 0.3333, 0.6667, 0.2268], ["Ga", 0.3333, 0.1667, 0.2268], ["Ga", 0.5, 0.5, 0.2268], ["Ga", 0.6667, 0.8333, 0.2268], ["Ga", 0.5, 0.0, 0.2268], ["Ga", 0.6667, 0.3333, 0.2268], ["Ga", 0.8333, 0.6667, 0.2268], ["Ga", 0.8333, 0.1667, 0.2268], ["N", 0.1667, 0.6667, 0.2407], ["N", 0.3333, 1.0, 0.2407], ["N", 0.1667, 0.1667, 0.2407], ["N", 0.3333, 0.5, 0.2407], ["N", 0.5, 0.8333, 0.2407], ["N", 0.5, 0.3333, 0.2407], ["N", 0.6667, 0.6667, 0.2407], ["N", 0.8333, 1.0, 0.2407], ["N", 0.6667, 0.1667, 0.2407], ["N", 0.8333, 0.5, 0.2407], ["N", 0.0, 0.8333, 0.2407], ["N", 1.0, 0.3333, 0.2407], ["H", 0.3333, 1.0, 0.263], ["H", 0.1667, 0.1667, 0.263], ["H", 0.3333, 0.5, 0.263], ["H", 0.5, 0.8333, 0.263], ["H", 0.6667, 0.6667, 0.263], ["H", 0.6667, 0.1667, 0.263], ["H", 0.8333, 0.5, 0.263], ["H", 0.0, 0.8333, 0.263], ["H", 1.0, 0.3333, 0.263], ["O", 0.6869, 0.5212, 0.6917], ["Al", 0.5038, 0.8926, 0.8923], ["O", 0.1468, 0.525, 0.921], ["O", 0.1433, 0.6527, 0.7455], ["Sc", 0.9946, 0.3392, 0.6732], ["Sc", 0.6706, 0.1746, 0.9382], ["O", 0.7862, 0.0739, 0.8542], ["N", 0.0177, 0.3631, 0.8683], ["Al", 0.8819, 0.5328, 0.801], ["O", 0.4608, 0.3212, 0.8495], ["O", 0.5512, 0.2277, 0.7012], ["Al", 0.5758, 0.8955, 0.6786], ["O", 0.4762, 0.9863, 0.8638], ["O", 0.4869, 0.9871, 0.9634], ["O", 0.8803, 0.819, 0.7571], ["Al", 0.1663, 0.865, 0.8112], ["Sc", 0.0068, 0.0125, 0.7842], ["Al", 0.3653, 0.1853, 0.7905], ["N", 0.982, 0.5062, 0.6534], ["O", 0.8105, 0.2744, 0.6964], ["N", 0.3206, 0.1384, 0.6555], ["O", 0.0262, 0.0687, 0.8542], ["O", 0.6931, 0.872, 0.6525], ["N", 0.6326, 0.0394, 0.8073], ["Sc", 0.3562, 0.5163, 0.7932], ["Al", 0.7947, 0.0271, 0.817], ["O", 0.9851, 0.6653, 0.6965], ["Sc", 0.0128, 0.8499, 0.6765], ["N", 0.3117, 0.4768, 0.8585], ["Al", 0.2778, 0.8314, 0.7503], ["Sc", 0.8228, 0.9972, 0.9387], ["Al", 0.2045, 0.1889, 0.675], ["O", 0.7268, 0.009, 0.7017], ["O", 0.6578, 0.8327, 0.9629], ["Sc", 0.9748, 0.6905, 0.7477], ["O", 0.5302, 0.7697, 0.8764], ["O", 0.0974, 0.2926, 0.9587], ["Al", 0.2576, 0.8181, 0.8703], ["O", 0.8722, 0.5207, 0.9043], ["O", 0.3452, 0.3348, 0.7007], ["O", 0.7809, 0.5208, 0.8299], ["O", 0.385, 0.1364, 0.7536], ["O", 0.2364, 0.339, 0.907], ["O", 0.6415, 0.7731, 0.7501], ["O", 0.1862, 0.83, 0.6569], ["O", 0.7961, 0.5296, 0.7668], ["O", 0.95, 0.1537, 0.799], ["N", 0.327, 0.836, 0.9093], ["O", 0.9672, 0.4787, 0.9615], ["Al", 0.8357, 0.5301, 0.6705], ["Al", 0.6759, 0.2067, 0.7875], ["N", 0.1539, 0.4629, 0.8011], ["O", 0.8424, 0.8558, 0.696], ["Al", 0.8631, 0.0209, 0.672], ["O", 0.0231, 0.7054, 0.7959], ["O", 0.3473, 0.3329, 0.7835], ["Al", 0.3413, 0.3551, 0.7437], ["N", 0.0007, 0.3217, 0.7437], ["Al", 0.8337, 0.5043, 0.9411], ["Al", 0.8564, 0.3783, 0.8834], ["Al", 0.531, 0.3756, 0.7033], ["O", 0.1557, 0.5195, 0.6969], ["O", 0.6991, 0.3541, 0.6517], ["Al", 0.6418, 0.0995, 0.8469], ["Sc", 0.4688, 0.1845, 0.8801], ["Al", 0.723, 0.7427, 0.781], ["Al", 0.8058, 0.1735, 0.7276], ["O", 0.4883, 0.1193, 0.9189], ["O", 0.3311, 0.1477, 0.9556], ["O", 0.8709, 0.6732, 0.9567], ["O", 0.5925, 0.578, 0.791], ["Al", 0.3451, 0.9854, 0.9392], ["Al", 0.9572, 0.1623, 0.8709], ["Al", 0.4125, 0.6663, 0.8511], ["Al", 0.2203, 0.698, 0.936], ["O", 0.6272, 0.9618, 0.9207], ["O", 0.9849, 0.9718, 0.9592], ["Al", 0.2304, 0.0355, 0.7312], ["O", 0.1392, 0.8818, 0.7505], ["O", 0.191, 0.0399, 0.7998], ["Al", 0.7952, 0.8834, 0.7308], ["Al", 0.4944, 0.3319, 0.9418], ["N", 0.6661, 0.3517, 0.9563], ["Al", 0.1136, 0.9919, 0.871], ["O", 0.8085, 0.8848, 0.805], ["O", 0.289, 0.6528, 0.6522], ["O", 0.1743, 0.1687, 0.7453], ["N", 0.3508, 0.9545, 0.7142], ["N", 0.3284, 0.52, 0.7453], ["Sc", 0.1495, 0.1535, 0.9253], ["Al", 0.0163, 0.8368, 0.9421], ["Al", 0.6564, 0.2063, 0.6735], ["O", 0.8539, 0.2866, 0.9174], ["Al", 0.469, 0.8693, 0.7947], ["O", 0.9595, 0.1163, 0.9088], ["Sc", 0.341, 0.533, 0.6775], ["O", 0.0608, 0.9274, 0.909], ["Al", 0.3451, 0.9988, 0.6738], ["O", 0.4365, 0.8196, 0.756], ["N", 0.1684, 0.8866, 0.8508], ["N", 0.5234, 0.0185, 0.6595], ["O", 0.8406, 0.6793, 0.6506], ["O", 0.0227, 0.1711, 0.693], ["O", 0.9914, 0.9973, 0.651], ["Al", 0.4988, 0.1092, 0.7309], ["Al", 0.9969, 0.3239, 0.7856], ["Al", 0.6286, 0.3674, 0.8359], ["O", 0.6605, 0.1539, 0.7491], ["O", 0.1482, 0.0254, 0.6978], ["O", 0.3156, 0.8826, 0.7919], ["O", 0.8042, 0.1351, 0.9633], ["N", 0.1736, 0.829, 0.9556], ["N", 0.5063, 0.7195, 0.6959], ["Al", 0.0416, 0.1892, 0.7309], ["O", 0.2425, 0.6642, 0.8547], ["Al", 0.1356, 0.6471, 0.6723], ["O", 0.526, 0.411, 0.7405], ["Al", 0.4712, 0.7023, 0.7355], ["Sc", 0.6651, 0.6816, 0.6744], ["Al", 0.1531, 0.5035, 0.7368], ["Al", 0.3605, 0.3503, 0.8779], ["Al", 0.0093, 0.3683, 0.9401], ["O", 0.2625, 0.1462, 0.8863], ["O", 0.3542, 0.7029, 0.96], ["O", 0.8565, 0.1601, 0.6505], ["Al", 0.5184, 0.8505, 0.9505], ["Al", 0.6117, 0.444, 0.7748], ["O", 0.1844, 0.3326, 0.6538], ["N", 0.6822, 0.2686, 0.8624], ["O", 0.4901, 0.3569, 0.9044], ["O", 0.8522, 0.3487, 0.7948], ["Al", 0.15, 0.4761, 0.8397], ["O", 0.4531, 0.7211, 0.8137], ["O", 0.4567, 0.4442, 0.9609], ["N", 0.5635, 0.2803, 0.7977], ["O", 0.8819, 0.0539, 0.7446], ["Al", 0.1889, 0.4505, 0.8909], ["O", 0.4981, 0.5422, 0.6513]]}, "definitions": "The barrier for holes is the channel's valence edge less the insulator's, and that for electrons is the insulator's conduction edge less the channel's. By our own rule, the glass's valence edge passes over one filled level for every 20 anions, which in oxides usually puts it 0.2 to 0.7 eV under the highest, and with nitrogen can put it further. Its conduction edge passes over up to as many empty levels that are spread over fewer than ten atoms.", "run_times": ["r²SCAN and HSE06 on the channel's crystal (4 atoms): 11 s on 16 vCPUs (Intel Xeon).", "melt, quench and vibrations of the glass with PET-MAD, 6 runs (130 atoms): 1,307 to 3,997 s each on 4 vCPUs (AMD EPYC, Intel Xeon).", "r²SCAN relaxation of the glass in the DFT code, 6 runs (130 atoms): 165 to 505 s each on 16 vCPUs (Intel Xeon).", "levels of the glass in the DFT code, once with HSE06 and twice with dielectric-dependent PBE0, 6 runs (130 atoms): 205 to 364 s each on 16 vCPUs (AMD EPYC, Intel Xeon).", "melt and quench of the insulator on the channel with PET-MAD, 10 runs (306 atoms): 1,041 to 4,025 s each on 16 vCPUs (AMD EPYC, Intel Xeon).", "r²SCAN relaxation of the stack in the DFT code, 10 runs (396 atoms): 287 to 646 s each on 16 vCPUs (AMD EPYC, Intel Xeon)."]}